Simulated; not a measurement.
{"formula": "LiTlBi2O6", "space_group": "R3", "property": "effective masses", "method": {"name": "r²SCAN without spin–orbit coupling or phonons, as the bare bands' conductivity masses, averaged over each edge's carriers at 300 K", "program": "The DFT code and BoltzTraP2 26.3.1", "known_error": "In our tests against HSE06 with spin–orbit coupling, r²SCAN's mean masses were 8% off for the electrons of 12 semiconductors and 13% off for the holes of nine, which were mostly too light."}, "notes": ["A carrier's mass is the harmonic mean over directions.", "The distance to the next band is the least at one k-point, among the states within 0.1 eV of the edge.", "Spin–orbit coupling on its heavy atoms can change the masses markedly.", "Coordinates of k are in the reciprocal axes of the conventional cell.", "The remaining notes are on the crystal's structure and ground state.", "The gap in r²SCAN is typically 20 to 30% too narrow, by our tests."], "caution": "Some of these results are doubtful; see the notes after them.", "structure": {"cell": {"a": 5.645, "c": 15.114}, "sites": [["Li", "3a", 0, 0, 0], ["Tl", "3a", 0, 0, 0.4999], ["Bi", "3a", 0, 0, 0.2253], ["Bi", "3a", 0, 0, 0.7114], ["O", "9b", 0.0141, 0.296, 0.6197], ["O", "9b", 0.0321, 0.6917, 0.7806]], "relaxed_in": "r²SCAN", "starting_structure": "a calculated one from the Alexandria database"}, "values": {"electron_mass_mₑ": 0.74, "electron_masses_by_direction_mₑ": {"in the ab plane": 0.69, "along c": 0.86}, "electron_density_of_states_mass_mₑ": 0.7, "effective_density_of_conduction_states_at_300_K_per_cm3": 1.5e+19, "conduction_bottom_at": "zone-boundary point k = (0, 0, 1.5)", "distance_to_the_next_conduction_band_eV": 1.88, "hole_mass_mₑ": 2.2, "hole_masses_by_direction_mₑ": {"in the ab plane": 3.0, "along c": 1.4}, "hole_density_of_states_mass_mₑ": 8.4, "effective_density_of_valence_states_at_300_K_per_cm3": 6.1e+20, "valence_top_at": "near k = (0.04, 0.33, 1.34)", "distance_to_the_next_valence_band_eV": 1.24}, "ground_state": {"method": "r²SCAN", "program": "dft", "energy_above_hull_meV_per_atom": 62, "magnetic_order": "none"}, "notes_on_the_results": {"notes": ["HSE06 puts the valence top at zone-boundary point k = (0, 0.5, 1), so the holes' masses may differ from these."]}, "run_times": {"this_property": ["r²SCAN single point with band energies, 2 runs (10 atoms, 4×4×4 k-mesh): 8 s (bands at 1 k-point) and 12 s (bands at 74 k-points) on 4 vCPUs (Intel Xeon).", "r²SCAN single point with band energies, 4 runs (10 atoms, 4×4×4 k-mesh): from 8 s (bands at 262 k-points) to 19 s (bands at 320 k-points) on 16 vCPUs (Intel Xeon), summing to 54 s.", "BoltzTraP2, band interpolation and Boltzmann transport (10 atoms, 2 bands, 571 irreducible k-points): 7 s on 4 vCPUs (AMD EPYC).", "Together these used 16 vCPU-minutes."]}}